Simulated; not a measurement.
{"formula": "InAlP2", "space_group": "P-4m2", "property": "a dopant's or impurity's charge states, levels and formation energy", "of": {"defect": "B on Al's site"}, "series": ["Guests on Al's site in InAlP2 (P-4m2)", "B on Al's site in different crystals"], "results": {"r²SCAN": {"method": {"name": "r²SCAN supercell at one k-point, searched from several starting structures in PBEsol, corrected for its size, and set against HSE06's band edges, with the energies of the states that are stable or nearly so from a larger supercell of 96 atoms", "program": "VASP 6.6.1 for the supercells and the alignment of the band edges, and our DFT code for the host's permittivities, gap in HSE06 and competing phases, with our own scripts for the search, the relaxations and the size correction", "known_error": "As it's run here, against 16 measured levels of s and p elements on a site (12 in Si or Ge), this method was 0.09 eV off on average, or 7% of the gap (34% at worst), where guessing mid-gap is 31% off. That passed our mark. It gave no value for 2 more. The tests of the method as it's run here weren't blind: the calculation, and our rules for which values count, were refined after results on those cases had been seen, though nothing was fitted to them. Formation energies were checked only for 8 interstitial 3d metals in Si, and were 0.43 eV (16%) from measured ones on average, and mostly too low.", "formation_energies": "They are VASP's, all lowered by 0.01 eV, which is our DFT code's difference from it on single points at a charge of 0, each with its own elements. That is because VASP's PAW files here are lighter."}, "values": {"host_band_gap_in_HSE06_eV": 2.27, "stable_charges": [0], "transition_levels": [], "formation_energy_with_fermi_level_at_valence_band_top_eV": {"+2": 2.31, "0": 1.75}, "formation_energy_with_fermi_level_in_mid_gap_eV": 1.75, "growth_for_these_energies": {"favours_the_defect": "most", "chemical_potentials_from_elements_at_0_K_eV": {"B": -0.26, "Al": -0.79}, "in_equilibrium_with": ["the phases into which the crystal would decompose, in its place", "solid BP from the Materials Project", "solid AlP from the Materials Project"]}}, "bader_charges": {"method": "Bader's partition of r²SCAN's density in our DFT code, on VASP's structures and spins, in units of e. They are usually much smaller than formal charges.", "by_the_cell's_charge": {"0": {"guest": 0.56, "atom_that_it_replaces": 2.2, "nearest_neighbours": [{"element": "P", "count": 4, "mean_charge": -1.13, "in_the_perfect_crystal": -1.59}]}}}, "second_code": {"method": "Our DFT code repeated the stable states in r²SCAN as single points on VASP's structures and spins, with its own PAW files and its own energies of the elements. It then searched each for a lower electronic state, with the spin free and the atoms held. The structures, the band edges, any change in a larger supercell and any hydrogen-like estimate are taken from the first calculation, so those aren't checked.", "formation_energy_from_the_elements_in_mid_gap": {"VASP_eV": 2.29, "dft_eV": 2.28, "difference_as_percent": -0.2}, "search_by_charge": {"0": "It found no state more than 0.05 eV lower."}}}, "HSE06": {"method": {"name": "HSE06 supercell at one k-point, with the atoms relaxed from where r²SCAN left them after a search in PBEsol, and corrected for its size, with r²SCAN's changes of energy in a larger supercell of 96 atoms", "program": "Our DFT code, after the semilocal runs in VASP 6.6.1, with our own scripts for the search, the relaxations and the size correction", "known_error": "As it's run here, against 18 measured levels of s and p elements on a site (13 in Si or Ge), this method was 0.08 eV off on average, or 9% of the gap (36% at worst), and mostly too high, where guessing mid-gap is 32% off. That passed our mark. The tests of the method as it's run here weren't blind: the calculation, and our rules for which values count, were refined after results on those cases had been seen, though nothing was fitted to them."}, "values": {"host_band_gap_eV": 2.27, "stable_charges": [0], "transition_levels": []}}, "DD-RSH-CAM": {"method": {"name": "DD-RSH-CAM supercell at one k-point, with the atoms relaxed from where r²SCAN left them after a search in PBEsol, and corrected for its size, with r²SCAN's changes of energy in a larger supercell of 96 atoms", "program": "Our DFT code, after the semilocal runs in VASP 6.6.1, with our own scripts for the search, the relaxations and the size correction", "known_error": "As it's run here, against 16 measured levels of s and p elements on a site (13 in Si or Ge), this method was 0.10 eV off on average, or 10% of the gap (42% at worst), and mostly too high, where guessing mid-gap is 31% off. That passed our mark. It gave no value for 2 more. The tests of the method as it's run here weren't blind: the calculation, and our rules for which values count, were refined after results on those cases had been seen, though nothing was fitted to them."}, "values": {"host_band_gap_eV": 2.38, "stable_charges": [0], "transition_levels": []}}}, "agreement": "The functionals r²SCAN, HSE06 and DD-RSH-CAM agree that this defect stays neutral, with no donor or acceptor level. These results aren't independent: the hybrids start from r²SCAN's structures and spins, or from each other's, and try no other charge, and r²SCAN takes HSE06's band edges.", "formation_energy_from_the_elements_in_mid_gap": {"about": "The guest comes from its element at 0 K, and any atom that it replaces returns to its own, so no compound limits their chemical potentials. The Fermi level is in the middle of HSE06's gap, and each method has its own lowest charge there. The elements have r²SCAN's structures and magnetic orders in each method, but for weak moments and moves worth under 0.05 eV, and any change that r²SCAN found in a larger supercell is added in each. Unless it's noted otherwise, the r²SCAN and rev-vdW-DF2 values are VASP's, shifted by our DFT code's difference from it on single points in r²SCAN. The HSE06 value comes from the same code and supercells as its levels, with no dispersion forces. The rev-vdW-DF2 value comes from single points in VASP on r²SCAN's structures and spins, at each charge within 0.5 eV of the lowest in r²SCAN. HSE06's and rev-vdW-DF2's formation energies haven't been checked against measurements.", "r²SCAN": {"program": "VASP, shifted towards our DFT code", "charge": 0, "energy_eV": 2.28}, "HSE06": {"program": "our DFT code", "charge": 0, "energy_eV": 2.31, "by_charge_with_fermi_level_at_valence_band_top_eV": {"0": 2.31}}, "rev-vdW-DF2": {"program": "VASP, shifted towards our DFT code", "charge": 0, "energy_eV": 1.95}, "agreement": {"on_the_sign": "they agree", "spread_eV": 0.36, "spread_as_percent_of_the_mean_size": 17}}, "explaining_quantities": {"about": "These are for the first supercell, and the charges that came out stable, except those whose energy is only an estimate. Each functional relaxes from the last one's structure, and stops once it's predicted to gain under 8 meV more (16 in r²SCAN, after its first step), so distances may be a few hundredths of an Å off its own minimum, or still the last one's. One k-point can split bonds that should be equal, by as much as 6% for a soft centre in a narrow gap, and so a splitting of that size doesn't show a real distortion. A guest's move off its site may be false too. Orbitals are Kohn–Sham ones at the supercell's one k-point, which misses the band edges, and count from that functional's own valence-band top with no correction for the cell's charge, so they aren't transition levels. The nearest atoms needn't all be bonded.", "host_band_edges_on_r²SCAN's_structure_with_the_mean_potentials_aligned": {"r²SCAN": {"valence_band_top_eV": 0.0, "conduction_band_bottom_eV": 1.92}, "HSE06": {"valence_band_top_eV": -0.27, "conduction_band_bottom_eV": 2.0}}, "host_static_permittivity_in_r²SCAN_principal_values": [10.9, 10.9, 11.0], "r²SCAN": {"moments_and_shares": "within VASP's atomic spheres", "nearest_atoms_of_the_replaced_atom_Å": {"P": [2.39, 2.39, 2.39, 2.39]}, "by_charge": {"0": {"nearest_atoms_Å": {"P": [2.08, 2.08, 2.08, 2.08]}, "guest_off_its_site_Å": 0.0, "largest_move_of_a_host_atom_Å": 0.31, "the_cell's_moment_μB": 0, "highest_filled_orbital": {"eV": -0.32, "percent_on_the_guest": 0}, "lowest_empty_orbital": {"eV": 2.12, "percent_on_the_guest": 5}}}}, "HSE06": {"moments_and_shares": "Hirshfeld's and Voronoi's, in our DFT code", "nearest_atoms_of_the_replaced_atom_Å": {"P": [2.39, 2.39, 2.39, 2.39]}, "by_charge": {"0": {"nearest_atoms_Å": {"P": [2.08, 2.08, 2.09, 2.08]}, "guest_off_its_site_Å": 0.0, "largest_move_of_a_host_atom_Å": 0.31, "the_cell's_moment_μB": 0, "highest_filled_orbital": {"eV": -0.35, "percent_on_the_guest": 1}, "lowest_empty_orbital": {"eV": 2.52, "percent_on_the_guest": 3}}}}, "DD-RSH-CAM": {"moments_and_shares": "Hirshfeld's and Voronoi's, in our DFT code", "nearest_atoms_of_the_replaced_atom_Å": {"P": [2.39, 2.39, 2.39, 2.39]}, "by_charge": {"0": {"nearest_atoms_Å": {"P": [2.08, 2.08, 2.08, 2.08]}, "guest_off_its_site_Å": 0.0, "largest_move_of_a_host_atom_Å": 0.31, "the_cell's_moment_μB": 0, "highest_filled_orbital": {"eV": -0.34, "percent_on_the_guest": 1}, "lowest_empty_orbital": {"eV": 2.64, "percent_on_the_guest": 3}}}}}, "structure": {"host": {"relaxed_in": "r²SCAN", "relaxed_by": "our DFT code", "cell": {"a": 4.016, "c": 5.694}, "sites": [["In", "1a", 0, 0, 0], ["Al", "1c", 0.5, 0.5, 0.5], ["P", "2g", 0, 0.5, 0.2724]], "starting_structure": "a calculated one, made by putting other elements into a structure from the Materials Project or the Crystallography Open Database and relaxing it with the learned potential PET-OMat"}, "defect_in_r²SCAN": {"supercell_vectors_Å": [[-4.016, -8.033, -5.694], [4.016, -8.033, 5.694], [-8.033, 4.016, 5.694]], "the_16_nearest_atoms_from_the_guest_by_charge_Å": {"0": [["P", -0.01, -1.75, 1.12], ["P", 1.74, 0.0, -1.13], ["P", -1.75, 0.0, -1.13], ["P", 0.0, 1.75, 1.13], ["Al", -3.92, 0.01, 0.04], ["Al", 3.92, -0.02, 0.0], ["In", -1.96, -1.96, 2.79], ["In", -1.95, -1.97, -2.79], ["In", -1.96, 1.97, 2.79], ["In", 1.96, -1.96, 2.79], ["In", -1.96, 1.98, -2.79], ["In", 1.97, 1.96, 2.79], ["In", 1.97, 1.97, -2.79], ["In", 1.97, -1.96, -2.79], ["Al", -0.01, -3.94, -0.03], ["Al", 0.02, 3.95, -0.02]]}}}, "notes": {"on all the methods": ["Charges from +2 to −2 were calculated, in a supercell of 48 atoms whose images lie 10.6 Å apart. There, at one mean-value k-point, away from Γ, VASP relaxed 20 defect structures with PBEsol, and then, with r²SCAN, the best at each charge that the defect held. A relaxation stops, often at its first step in the second functional, once it is predicted to gain under 4 meV more in the first or 8 meV in the second (16 after its first step), and that gain is counted. One that runs out of steps may have up to 50 meV left. The size correction (after Kumagai and Oba) uses a static permittivity of 10.9 to 11.0 by axis. Of the structures in PBEsol, 4 began from random distortions, at a charge of 0. Where PBEsol left other forms near the best there, the lowest few were relaxed in r²SCAN too. That stage found no clearly lower state that is counted.", "At a charge of 0, it has 4 P at 2.08 Å, where Al had 4 P at 2.39 Å.", "An electron that might trap itself beside it wasn't sought.", "Only the nearest neighbours are listed, so longer bonds may be left out.", "Every value leaves out spin–orbit coupling, which in r²SCAN narrows the host's gap by 0.05 eV (3%).", "The host was relaxed with its symmetry kept. On a coarser k-mesh that both codes took, VASP's gap with the supercell's PAW files differs from our DFT code's in HSE06 by +0.003 eV (+0.1%), and in DD-RSH-CAM by +0.011 eV (+0.5%).", "DD-RSH-CAM's share of exact exchange comes from the electronic permittivity in r²SCAN, and wasn't made self-consistent. Fitted to the screening in the random-phase approximation on r²SCAN's bands, its inverse range is 1.22 Å⁻¹.", "The search can still miss a lower structure. In 91 settled defects of a random sample, twelve further random starting structures at each charge that they held lowered the least energy at some Fermi level by over 0.1 eV in 11, in r²SCAN's first supercell. The median of those falls was 0.4 eV (17% of the gap), and the largest 1.9 eV. Counting unstable charges too, 27 of 424 states fell by over 0.1 eV. This record's values include no such further random structures.", "To scale any error here, 0.1 eV is 4.4% of this crystal's gap in HSE06. The tests and other runs of ours that the methods' notes cite mostly used earlier builds of the programs."], "on r²SCAN": ["Aligned by the mean electrostatic potential, HSE06's valence-band top lies 0.27 eV below r²SCAN's, and its conduction-band bottom 0.08 eV above r²SCAN's, whose gap is 1.92 eV with the supercell's settings. Unless it is said below, a deep level stays put while those edges move, so its depth changes by that edge's shift.", "With r²SCAN, VASP also relaxed the states that are stable or nearly so in a larger supercell, of 96 atoms whose images lie 13.9 Å apart, and corrected them likewise. That changed their energies by −0.02 eV at 0. The results include those changes, while the structures are the first cell's. Any other charge takes the change of the nearest one that was repeated. Counting from the valence-band top, the first cell alone gave no level in the gap.", "The defect is neutral at every Fermi level, with no level in the gap. No positive state was found to be stable in the gap (though the crossing (+2/0) lies only 0.28 eV inside the valence band).", "At a charge of +2 it or the atoms near it can rearrange, but the best such structure that was found misses being stable by 0.56 eV where it comes nearest: it has 4 P at 2.01 to 2.04 Å, where Al had 4 P at 2.39 Å, and lies 0.3 Å off the site, and 2 P atoms have moved 0.8 Å towards the defect's site, and two P have formed a bond of 2.24 Å.", "These energies put the crystal 14 meV per atom above its competing phases of other formulas, which is within the functional's error, so it is taken as level with them, which narrows the chemical potentials' range or fixes them.", "The chemical potentials rest on energies at 0 K in r²SCAN, by our DFT code, of the elements, the host and any competing phases, each relaxed within its symmetry and searched for lower magnetic states in small cells. Those phases were picked from lists of known and predicted crystals by earlier calculations and learned potentials' estimates, so one may have been missed. Unmeasured cells that seem to be only the host with a little of the guest weren't counted.", "The formation energy depends only on the difference between the two chemical potentials, and other pairs may give the same."], "on HSE06": ["Our DFT code then relaxed the perfect cell and two of the defect's structures in HSE06, on the same lattice. The perfect cell's atoms hardly moved. The valence-band top and the gap of 2.27 eV are HSE06's by our DFT code for the crystal's own cell, whose atoms were relaxed likewise, but on a k-mesh and with its symmetry kept. That hardly changed the gap.", "At each structure's end our DFT code searched for a lower electronic state, with the net spin free. The atoms were held in that search, so it can miss a state that is lower only once they have moved. For the states that count it found none more than 0.03 eV lower.", "With r²SCAN, VASP also relaxed the states that are stable or nearly so in a larger supercell, of 96 atoms whose images lie 13.9 Å apart, and corrected them likewise. That changed their energies by −0.02 eV at 0. HSE06 wasn't run in that cell, and its energies at those charges are given the same changes. Any other charge takes the change of the nearest one that was repeated.", "The defect is neutral at every Fermi level, with no level found in the gap. No positive state was found to be stable in the gap (though the crossing (+2/0) lies only 0.27 eV inside the valence band). No negative state was found to be stable in the gap.", "Counting from the valence-band top, the study from r²SCAN's energies, in the same gap, has no level in the gap.", "At a charge of +2 it can rearrange, but the best such structure that was found misses being stable by 0.53 eV where it comes nearest: it has 4 P at 2.01 to 2.04 Å, where Al had 4 P at 2.39 Å, and 2 P atoms have moved 0.8 Å towards the defect's site, and two P have formed a bond of 2.23 Å.", "The defect's own relaxation in HSE06 gained 0.01 eV at +2 and 0.00 eV at 0."], "on DD-RSH-CAM": ["Our DFT code then relaxed the perfect cell and two of the defect's structures in DD-RSH-CAM, on the same lattice. The perfect cell's atoms moved by up to 0.01 Å, which gained 0.00 eV, and the defect's structures were given the same moves beforehand. The valence-band top and the gap of 2.38 eV are DD-RSH-CAM's by our DFT code for the crystal's own cell, whose atoms were relaxed likewise, but on a k-mesh and with its symmetry kept. That hardly changed the gap. DD-RSH-CAM's share of exact exchange falls from 100% at short range to 12% at long range, which is the inverse of the crystal's electronic permittivity, and is half way between at 0.4 Å.", "At each structure's end our DFT code searched for a lower electronic state, with the net spin free. The atoms were held in that search, so it can miss a state that is lower only once they have moved. For the states that count it found none more than 0.03 eV lower.", "With r²SCAN, VASP also relaxed the states that are stable or nearly so in a larger supercell, of 96 atoms whose images lie 13.9 Å apart, and corrected them likewise. That changed their energies by −0.02 eV at 0. DD-RSH-CAM wasn't run in that cell, and its energies at those charges are given the same changes. Any other charge takes the change of the nearest one that was repeated.", "The defect is neutral at every Fermi level, with no level found in the gap. No positive state was found to be stable in the gap (though the crossing (+2/0) lies only 0.20 eV inside the valence band). No negative state was found to be stable in the gap.", "Counting from the valence-band top, the study from r²SCAN's energies, in HSE06's gap of 2.3 eV, has no level in the gap.", "At a charge of +2 it can rearrange, but the best such structure that was found misses being stable by 0.40 eV where it comes nearest: it has 4 P at 2.01 to 2.03 Å, where Al had 4 P at 2.39 Å, and lies 0.3 Å off the site, and 2 P atoms have moved 0.8 Å towards the defect's site, and two P have formed a bond of 2.22 Å.", "The defect's own relaxation in DD-RSH-CAM gained 0.01 eV at +2 and 0.00 eV at 0."]}, "run_times": ["HSE06 single point, with a search for lower states, in our DFT code (48 atoms): 66 s on 8 vCPUs (AMD EPYC).", "HSE06 relaxation, with a search for lower states, in our DFT code, 3 runs (48 atoms): 31 to 148 s each on 8 vCPUs (AMD EPYC, Intel Xeon).", "HSE06 band edges of the host in our DFT code (4 atoms): 3 s on 16 vCPUs (AMD EPYC).", "HSE06 relaxation of the host's own cell in our DFT code (4 atoms): 10 s on 8 vCPUs (Intel Xeon).", "HSE06 band edges of the host in our DFT code (4 atoms): 5 s on 8 vCPUs (AMD EPYC).", "DD-RSH-CAM single point, with a search for lower states, in our DFT code (48 atoms): 85 s on 8 vCPUs (AMD EPYC).", "DD-RSH-CAM relaxation, with a search for lower states, in our DFT code, 3 runs (48 atoms): 56 to 151 s each on 8 vCPUs (AMD EPYC, Intel Xeon).", "DD-RSH-CAM band edges of the host in our DFT code (4 atoms): 5 s on 16 vCPUs (AMD EPYC).", "DD-RSH-CAM relaxation of the host's own cell in our DFT code (4 atoms): 28 s on 8 vCPUs (Intel Xeon).", "DD-RSH-CAM band edges of the host in our DFT code (4 atoms): 12 s on 8 vCPUs (Intel Xeon).", "HSE06 single point of a reference in our DFT code, 2 runs (1 to 12 atoms): 11 to 18 s each on 8 vCPUs (AMD EPYC).", "r²SCAN single point, with a search for lower states, in our DFT code, 2 runs (48 atoms): 38 to 45 s each on 8 vCPUs (AMD EPYC, Intel Xeon).", "r²SCAN single point of a reference in our DFT code, 2 runs (1 to 12 atoms): 5 to 7 s each on 8 vCPUs (AMD EPYC, Intel Xeon)."]}